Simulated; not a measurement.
{"formula": "C3H7Br2NO2Pb", "space_group": "P2_1/c", "property": "relaxed structure and formation energy", "method": {"name": "r²SCAN+rVV10", "program": "our DFT code", "known_error": "On molecular and organic crystals with hydrogen in our tests, none with a Hubbard U, it put 14 formation energies 0.1 eV per atom below their measured enthalpies, and made volumes 5% too small, on average. Its competing phases and elements may have used any of our builds. Put on one zero, their energies agreed within 0.13 meV per atom in nine of ten, but about one magnetic run in fifty ended in another state."}, "notes": ["The values with spin–orbit coupling rest on a further run, with no atom moved. All the others leave it out. In our tests on six compounds, our DFT code and VASP differed by 0.01 eV per atom on average in the coupling's effect on the formation energy.", "The hull is built from a list of measured and predicted phases of these elements, in the same method. Most of those were relaxed by a learned potential and then loosely by DFT, which in a few left the potential's cell as it was.", "Without spin–orbit coupling, which lowers free atoms of Tl, Pb, Bi and Po, the cohesive energy is too high.", "The formation energy leaves out zero-point energy, which matters with so much hydrogen, and in our tests those of compounds rich in N–H bonds lay 0.06 to 0.19 eV per atom below their measured enthalpies.", "An organic compound can lie far above the hull and still keep, since its bonds change only over high barriers.", "The groups are judged by their atoms' distances, and leave out bonds to metals.", "A label such as H1 counts that element's sites, in the structure's order.", "The formation energy is relative to N₂ molecules, H₂ molecules, fcc Pb, graphite, O₂ molecules and solid Br₂.", "Our list of phases has no other structure of this formula, so none was compared.", "The gap in r²SCAN+rVV10 is typically 20 to 30% too narrow, by our tests.", "With spin–orbit coupling a gap in r²SCAN+rVV10 is usually too narrow, so it needn't be nearer the real one than the gap without."], "structure": {"cell": {"a": 5.984, "b": 16.506, "c": 8.263, "beta": 100.39}, "sites": [["N", "4e", 0.1278, 0.1001, 0.3018], ["H", "4e", 0.0098, 0.7027, 0.1056], ["H", "4e", 0.0842, 0.0531, 0.2202], ["H", "4e", 0.1368, 0.5818, 0.9639], ["H", "4e", 0.1613, 0.6678, 0.2969], ["H", "4e", 0.2099, 0.076, 0.4136], ["H", "4e", 0.2386, 0.1369, 0.2532], ["H", "4e", 0.3632, 0.642, 0.0606], ["Pb", "4e", 0.4614, 0.1166, 0.8798], ["C", "4e", 0.0746, 0.649, 0.1755], ["C", "4e", 0.2283, 0.601, 0.084], ["C", "4e", 0.3394, 0.529, 0.1788], ["O", "4e", 0.335, 0.0394, 0.6093], ["O", "4e", 0.4346, 0.5383, 0.3275], ["Br", "4e", 0.0429, 0.5981, 0.6255], ["Br", "4e", 0.3917, 0.2477, 0.6317]], "relaxed_in": "r²SCAN+rVV10", "before_relaxation": {"source": "a measured one from the Crystallography Open Database", "space_group": "P2_1/c", "cell": {"a": 6.007, "b": 16.529, "c": 8.306, "beta": 100.56}, "sites": [["N", "4e", 0.125, 0.1014, 0.299], ["H", "4e", 0.0255, 0.7004, 0.1155], ["H", "4e", 0.0789, 0.0598, 0.229], ["H", "4e", 0.1378, 0.5842, 0.9805], ["H", "4e", 0.1642, 0.6669, 0.2857], ["H", "4e", 0.1951, 0.0812, 0.3972], ["H", "4e", 0.2233, 0.1333, 0.2564], ["H", "4e", 0.3491, 0.6388, 0.0604], ["Pb", "4e", 0.4548, 0.1165, 0.8749], ["C", "4e", 0.0772, 0.6506, 0.1775], ["C", "4e", 0.2285, 0.6027, 0.0857], ["C", "4e", 0.3384, 0.5292, 0.1803], ["O", "4e", 0.3292, 0.0393, 0.6104], ["O", "4e", 0.4339, 0.539, 0.3275], ["Br", "4e", 0.0496, 0.5989, 0.6256], ["Br", "4e", 0.3919, 0.2463, 0.63]]}}, "values": {"formation_energy_eV_per_atom": -0.638, "energy_above_hull_meV_per_atom": 86, "cohesive_energy_eV_per_atom": 4.14, "band_gap_eV": 2.77, "gap_is_direct": true, "least_direct_gap_eV": 2.77, "density_g_per_cm3": 3.77, "volume_Å3_per_atom": 12.54, "magnetic_order": "none", "formation_energy_with_spin_orbit_eV_per_atom": -0.619, "band_gap_with_spin_orbit_eV": 2.24, "least_direct_gap_with_spin_orbit_eV": 2.24, "covalent_groups_of_non_metals_per_formula_unit": {"C3H7NO2": 1}, "dimensions_of_bonding": 3, "is_polar": false, "nearest_neighbours_Å": {"N–H": 1.03, "H–C": 1.09, "C–O": 1.27, "H–Br": 2.41, "Pb–O": 2.57}, "neighbours": {"N": "3 H (2 at 1.03 and 1 at 1.04 Å) and 1 C at 1.50 Å", "H1, H3, H4 and H7": "1 C at 1.09 to 1.10 Å", "H2": "1 N at 1.03 Å, facing 1 Br at 2.61 Å (N–H···Br 156°)", "H5": "1 N at 1.04 Å, facing 1 O at 1.76 Å (N–H···O 176°)", "H6": "1 N at 1.03 Å, facing 1 Br at 2.41 Å (N–H···Br 161°)", "Pb": "3 O (1 at 2.57, 1 at 2.59 and 1 at 2.71 Å) and 4 Br at 2.96 to 3.14 Å [distorted PbO₃Br₄ pentagonal bipyramid]", "C1": "2 H at 1.09 Å (109° apart), 1 N at 1.50 Å and 1 C at 1.52 Å (N–C–C 111°)", "C2": "2 H at 1.09 and 1.10 Å (106° apart) and 2 C at 1.51 and 1.52 Å (C–C–C 114°)", "C3": "2 O at 1.27 Å (121° apart) and 1 C at 1.51 Å", "O1": "1 C at 1.27 Å and 1 Pb at 2.57 Å (C–O–Pb 94°)", "O2": "1 C at 1.27 Å and 2 Pb at 2.59 and 2.71 Å", "Br1 and Br2": "1 H at 2.41 to 2.61 Å (bonded to another atom) and 2 Pb at 2.96 to 3.14 Å (Pb–Br–Pb 164 to 168°)"}, "shortest_distances_of_other_pairs_Å": {"Pb–C": 2.94}, "lowest_mixture_of_other_formulas": [{"formula": "NH4Br", "space_group": "P-43m", "share_of_atoms": 0.375, "formation_energy_eV_per_atom": -0.6, "structure_is_from": "the Materials Project"}, {"formula": "Pb(OH)Br", "space_group": "Pnma", "share_of_atoms": 0.25, "formation_energy_eV_per_atom": -1.195, "structure_is_from": "the Materials Project"}, {"formula": "H2O", "space_group": "R-3", "share_of_atoms": 0.188, "formation_energy_eV_per_atom": -1.067, "structure_is_from": "the Materials Project"}, {"formula": "C", "share_of_atoms": 0.188}], "energy_above_that_mixture_meV_per_atom": 86}, "measured": ["Measured at 82 K: a = 6.007 Å, b = 16.529 Å, c = 8.306 Å and β = 100.56° (Acta Crystallographica E, 2003; COD 2202736). The relaxed volume is 1.0% smaller. In the measured cell, the relaxed fractional coordinates put every atom but H within 0.06 Å of its measured place, and every H within 0.18 Å. A measured place of H is often rough, above all where it was found with X-rays, which hardly see H and put it too near the atom that it is bonded to.", "Measured: volume 12.67 Å³/atom (82 K, diffraction)."], "notes_on_the_results": {"notes": ["DFT reaches this structure both by itself and after a learned potential has taken the relaxation's first steps. No distortion of lower symmetry was looked for, except any that an order of spins or orbitals brings, so the crystal may be unstable against one.", "Through its 3 O and 4 Br, Pb shares an edge with 1 Pb, and corners with 4 Pb. That count leaves out N and C.", "No moments survive from a start with parallel spins.", "The band gap is direct, at the zone-boundary point k = (0.5, 0, 0). Here k is in the reciprocal axes of the conventional cell."]}, "run_times": {"relaxation_and_ground_state": ["The learned potential PET-MAD, first guess at the structure, which DFT may not use (64 atoms): 24 s on 4 vCPUs (AMD EPYC).", "Our DFT code, r²SCAN+rVV10 single point, 3 runs (64 atoms): from 10 s (10 k-points) to 17 s (12 k-points, spin-polarised) on 16 vCPUs (AMD EPYC), summing to 43 s.", "Our DFT code, r²SCAN+rVV10 relaxation, 3 runs (64 atoms): from 23 s (10 k-points, 8 steps) to 40 s (12 k-points, 12 steps) on 16 vCPUs (AMD EPYC), summing to 88 s.", "Our DFT code, r²SCAN+rVV10 single point with band energies, 2 runs (64 atoms, 12 k-points): 13 s (bands at 5 k-points) and 29 s (bands at 45 k-points) on 16 vCPUs.", "Our DFT code, r²SCAN+rVV10+SOC single point with band energies, 2 runs (64 atoms, 10 k-points): 28 s (bands at 10 k-points) and 42 s (with a search for the band edges over many further k-points) on 16 vCPUs (AMD EPYC).", "Together these used 66 vCPU-minutes."]}}